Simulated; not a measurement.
{"formula": "AgZn2InTe4", "space_group": "I-42m", "property": "point defect", "of": {"defect": "Ag on Zn's site"}, "method": {"name": "r²SCAN+rVV10 supercell at one k-point, searched from several starting structures in PBEsol, corrected for its size, and set against HSE06's band edges", "program": "VASP 6.6.1, with our DFT code for the band edges and the permittivity, and pydefect 0.10.1 for the correction"}, "notes": ["Charges from +1 to −3 were calculated, in a supercell of 48 atoms whose images lie 11.7 Å apart. There, at one mean-value k-point, away from Γ, VASP relaxed 14 defect structures with PBEsol, and then, with r²SCAN+rVV10, the best at each charge that the defect held. A relaxation stops, often at its first step in the second functional, once it is predicted to gain under 4 meV more in the first or 8 meV in the second, and that gain is counted. One that runs out of steps may have up to 50 meV left. The size correction (after Kumagai and Oba) uses a static permittivity of 11.1 to 11.4 by axis.", "Where Ag has a partly filled d or f shell, its levels are less sure, since r²SCAN misplaces such a shell.", "Only the nearest neighbours are listed, so longer bonds may be left out.", "The remaining notes are on the crystal's structure and ground state.", "r²SCAN+rVV10 puts Cu's and Ag's filled d levels too high, so such a compound's gap is typically 0.6 to 1.1 eV too narrow, and can close.", "With spin–orbit coupling a gap in r²SCAN+rVV10 is usually too narrow, so it needn't be nearer the real one than the gap without."], "caution": "Some of these results are doubtful; see the notes after them.", "structure": {"cell": {"a": 6.259, "c": 12.526}, "sites": [["Ag", "2a", 0, 0, 0], ["Zn", "4d", 0, 0.5, 0.25], ["In", "2b", 0, 0, 0.5], ["Te", "8i", 0.2472, 0.2472, 0.1335]], "relaxed_in": "r²SCAN+rVV10", "starting_structure": "a calculated one from the Materials Project"}, "values": {"host_band_gap_eV": 1.53, "stable_charges": [0, -1], "transition_levels": [{"charges": "0/-1", "above_valence_band_eV": 0.05, "below_conduction_band_eV": 1.48, "kind": "shallow acceptor"}], "formation_energy_with_fermi_level_at_valence_band_top_eV": {"0": 0.71, "-1": 0.76}, "formation_energy_with_fermi_level_in_mid_gap_eV": -0.01, "growth_for_these_energies": {"favours_the_defect": "most", "chemical_potentials_from_elements_at_0_K_eV": {"Ag": -0.12, "Zn": -1.07}, "in_equilibrium_with": ["the phases into which the crystal would decompose, in its place", "elemental Te", "solid ZnTe from the Materials Project", "solid Ag₂Te from the Materials Project"]}, "opposite_growth": {"chemical_potentials_from_elements_at_0_K_eV": {"Ag": 0.0, "Zn": -0.71}, "in_equilibrium_with": ["the phases into which the crystal would decompose, in its place", "elemental Ag", "solid AgInTe₂ from the Materials Project", "solid ZnIn₂Te₄ from the Materials Project"], "adds_to_formation_energy_eV": 0.24}}, "ground_state": {"method": "r²SCAN+rVV10", "program": "our DFT code", "energy_above_hull_meV_per_atom": 10, "magnetic_order": "none"}, "notes_on_the_results": {"notes": ["Aligned by the mean electrostatic potential, HSE06's valence-band top lies 0.26 eV below r²SCAN+rVV10's, and its conduction-band bottom 0.20 eV above r²SCAN+rVV10's, whose gap is 1.07 eV with the supercell's settings. These values leave out spin–orbit coupling, which narrows the ground state's gap by 0.24 eV. Unless it is said below, a deep level stays put while those edges move, so its depth changes by that edge's shift.", "The level (0/−1) is shallow: no deeper state of its hole was found by a search that began in PBEsol, and a hydrogen-like model with a calculated band mass of 0.5 free-electron masses binds it by roughly 0.054 eV.", "At a charge of −1, it has 4 Te at 2.76 Å, where Zn had 4 Te at 2.65 Å.", "These energies put the crystal 10 meV per atom above its competing phases of other formulas, which is within the functional's error, so it is taken as level with them, which narrows the chemical potentials' range or fixes them.", "With the Fermi level at the valence-band top, the formation energy is 1.01 eV at a charge of +1. By these runs that charge is never stable, and in a larger cell the defect may not keep it.", "With the Fermi level less than 0.77 eV below the conduction-band bottom its energy is below zero, so it would form until it had pushed the Fermi level back."], "on_the_method": {"known_error": "This sort of defect wasn't checked systematically, but donors' levels deeper than 0.1 eV were 0.4 eV from measured ones on average, and anion vacancies' 0.6 eV; formation energies were 0.5 eV off for Schottky and Frenkel pairs, nearly all in halides, and a like calculation of neutral oxygen vacancies was 0.8 eV off."}}, "run_times": {"this_property": ["Our DFT code, r²SCAN single point, 2 runs (8 atoms): 7 s (36 k-points) and 28 s (147 k-points) on 4 vCPUs.", "Our DFT code, r²SCAN single point with band energies, 2 runs (8 atoms, 36 k-points): 11 s (bands at 10 k-points) and 14 s (bands at 39 k-points) on 4 vCPUs (Intel Xeon 6975P-C).", "Our DFT code, HSE06 single point with band energies (8 atoms, 75 k-points, bands at 3 k-points): 88 s on 16 vCPUs (AMD EPYC).", "Our DFT code, r²SCAN single point with band energies (8 atoms, 75 k-points, bands at 4 k-points): 11 s on 4 vCPUs (AMD EPYC).", "Our DFT code, r²SCAN DFPT Γ-point phonons, permittivity and Born charges with their ground state (8 atoms, 5×5×5 k-mesh, 7×7×7 k-mesh for the density and further k-points of its own for the field's response): 1.7 min on 16 vCPUs (AMD EPYC).", "pydefect, finite-size charge corrections, 14 runs: 2 to 3 s each on 4 vCPUs (AMD EPYC), summing to 39 s.", "Its runs, timed or not, include those on the perfect crystal, and any on an element, but not those behind its hull of competing phases."]}}